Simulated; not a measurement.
{"material": "amorphous Zn₅₃Sn₃₄W₁₃ oxide", "family": "amorphous oxide semiconductors", "design": {"base": "Zn", "second": "Sn", "second_percent": 34, "third": "W", "third_percent": 13, "fourth": null, "fourth_percent": 0}, "nominal_atomic_percent": {"O": 61.54, "Sn": 13.08, "W": 5.0, "Zn": 20.38}, "method": "One cell of this glass, which learned potentials quenched from the melt and DFT then relaxed. One cell's values scatter about the glass's. Springs kept the hot anions from pairing. So fast a quench leaves more disorder than a real glass has, and the composition may really crystallise or unmix. VASP then calculated the cells in r²SCAN+rVV10 at one k-point, without spin. A cell counts as relaxed if no force is over 0.15 eV/Å. A learned potential proposes how the ions follow a strain or a field, and directions in which it slides are pinned. That can leave one cell's modulus a fifth too high. The moduli are Voigt's averages, an upper bound. Neighbours are counted within 1.32 times the cation's usual distance to its three nearest anions, and their means are over the cations. The mean bond length averages each kind of bond's median. The formation energy is from the elements' crystals and molecules, whose runs had their own cutoff and k-meshes, with no correction. The electrons' responses are plain r²SCAN's. ε∞ is from our DFT code, by perturbation theory on a 3×3×3 mesh, with the cells as VASP had relaxed them. The ions' part of κ is VASP's, with Born charges from a finite field at one k-point. The spectrum is VASP's, of independent electrons on a 3×3×3 mesh, with the empty bands raised by HSE06's shift. Tauc's line is fitted where α is 30,000 to 200,000 per cm, and no gap is given where it ends well below the cells' lowest transitions. The index is at 633 nm, from our DFT code's ε∞, with that spectrum's dispersion.", "check_against_measurements": {"summary": "Against measurements on dense films and bulk glasses of oxides and oxynitrides, this method's mean error, and its root-mean-square error in a change, were: density 1% low and 5% (45 cases); Young's modulus 18% low and 21% (29 cases); index 1% high and 3% (34 cases); dielectric constant κ 3% low and 37% (76 cases); Tauc gap 13% low and 23% (31 cases, and 1 with no value). Over amorphous materials of all sorts, they were 1% high and 2% for 50 bond lengths, and 1% high and 13% for 53 coordination numbers. No formation energy or thermal conductivity was compared. Those cases had ε∞ from VASP's finite field at one k-point, so the index and κ with our DFT code's ε∞ haven't been compared with measurements.", "properties": {"density": {"bar": "met", "least_change_taken_as_resolved": "12%"}, "Young's modulus": {"bar": "missed, with an error in a change of 21% (23% among films), against a bar of 11% and 64% for predicting no change", "least_change_taken_as_resolved": "26%"}, "refractive index": {"bar": "missed, with an error in a change of 4.1% among films, against a bar of 3.5% and 19% for predicting no change", "least_change_taken_as_resolved": "7%"}, "dielectric constant κ": {"bar": "missed, with an error in a change of 37% (45% among films), against a bar of 15% and 90% for predicting no change", "least_change_taken_as_resolved": "57%"}, "mean bond length": {"bar": "missed, with an error in a change of 2.7% among films, against a bar of 2% and 22% for predicting no change", "least_change_taken_as_resolved": "4%"}, "mean coordination number": {"bar": "missed, with an error in a change of 13% (15% among films), against a bar of 10% and 69% for predicting no change", "least_change_taken_as_resolved": "17%"}}}, "atoms_in_the_cell": {"O": 62, "Sn": 13, "W": 5, "Zn": 21}, "density_g_per_cm3": 6.539, "youngs_modulus_gpa": 115.571, "mean_coordination": 5.051, "mean_bond_length_angstrom": 2.015, "formation_energy_ev_per_atom": -1.798, "static_dielectric_constant": 14.647, "refractive_index": 2.129, "tauc_gap_ev": 3.183, "bulk_modulus_gpa": 109.087, "shear_modulus_gpa": 43.663, "electronic_dielectric_constant": 4.326, "hse06_gap_between_levels_at_gamma_ev": 3.143, "failures": [], "structure_from_the_learned_potential": {"cubic_cell_side_angstrom": 10.719, "positions_angstrom": {"O": [[9.656, 0.087, 7.985], [10.246, 6.041, 5.209], [5.485, 2.081, 10.319], [2.763, 6.308, 2.534], [2.133, 6.042, 8.291], [9.911, 7.657, 1.022], [7.208, 0.16, 9.502], [1.799, 6.201, 0.052], [9.472, 3.397, 4.729], [5.217, 5.534, 3.761], [6.617, 1.587, 7.148], [0.495, 8.45, 6.973], [8.097, 6.709, 8.568], [3.313, 2.611, 7.737], [5.939, 10.443, 4.96], [3.085, 1.249, 0.355], [3.508, 9.121, 4.643], [0.504, 2.321, 6.58], [3.411, 4.346, 9.875], [4.713, 5.162, 7.577], [5.169, 7.895, 2.431], [7.272, 6.34, 0.448], [7.823, 6.942, 3.471], [2.267, 3.762, 1.504], [5.339, 7.418, 5.553], [1.111, 1.299, 2.8], [4.708, 2.843, 2.177], [6.585, 0.807, 1.682], [9.504, 5.274, 10.486], [8.482, 2.107, 10.649], [7.48, 4.46, 2.466], [10.296, 10.309, 0.032], [4.084, 0.339, 6.918], [9.096, 1.568, 2.927], [4.842, 5.401, 0.969], [3.457, 8.542, 7.667], [1.281, 10.645, 5.324], [10.201, 5.19, 7.644], [10.665, 8.694, 3.748], [6.841, 4.181, 9.21], [6.353, 9.22, 7.554], [2.227, 9.213, 2.202], [6.821, 2.129, 4.434], [7.808, 8.717, 10.522], [7.535, 5.432, 5.976], [0.87, 3.285, 9.282], [1.63, 0.418, 8.463], [3.232, 1.551, 4.814], [4.188, 0.202, 2.515], [8.639, 8.434, 6.14], [10.191, 7.735, 9.168], [4.812, 3.522, 5.257], [8.692, 0.277, 5.313], [8.301, 9.841, 2.313], [4.711, 10.03, 10.588], [2.221, 4.433, 6.388], [8.703, 2.847, 7.797], [2.448, 6.638, 5.075], [1.855, 8.959, 10.018], [10.371, 3.585, 1.775], [1.149, 3.689, 4.13], [4.997, 7.371, 9.756]], "Sn": [[6.355, 6.226, 2.213], [9.684, 7.093, 7.157], [5.226, 1.566, 5.706], [0.279, 9.619, 8.843], [8.369, 0.074, 0.474], [2.172, 1.162, 6.665], [6.101, 9.049, 9.509], [3.987, 7.239, 3.961], [4.743, 9.237, 6.309], [7.47, 0.374, 3.645], [7.11, 2.191, 9.052], [2.464, 10.623, 3.657], [0.262, 4.238, 5.956]], "W": [[4.825, 1.418, 1.153], [10.586, 2.557, 3.165], [2.973, 5.298, 1.059], [3.182, 4.411, 8.044], [8.848, 6.99, 10.381]], "Zn": [[1.958, 2.617, 10.579], [0.514, 5.175, 9.443], [8.37, 2.147, 5.977], [5.74, 5.585, 9.805], [10.374, 2.005, 8.393], [5.612, 5.238, 5.828], [8.555, 3.792, 0.89], [9.128, 8.181, 2.795], [8.518, 5.133, 4.242], [7.254, 7.423, 5.333], [5.974, 3.583, 3.459], [2.186, 7.447, 6.778], [4.052, 9.163, 1.498], [3.053, 10.544, 9.647], [2.985, 3.551, 4.65], [0.847, 7.179, 4.253], [0.738, 9.032, 1.055], [7.969, 10.257, 7.093], [3.073, 7.54, 9.363], [10.268, 9.744, 5.37], [8.055, 4.76, 7.81]]}}, "structure_relaxed_by_dft": {"cubic_cell_side_angstrom": 10.702, "positions_angstrom": {"O": [[9.634, 0.081, 7.973], [10.24, 6.023, 5.185], [5.468, 2.068, 10.283], [2.762, 6.336, 2.519], [2.12, 6.021, 8.278], [9.925, 7.64, 1.001], [7.212, 0.153, 9.494], [1.77, 6.2, 0.053], [9.458, 3.371, 4.708], [5.206, 5.522, 3.748], [6.591, 1.585, 7.144], [0.502, 8.449, 6.946], [8.09, 6.706, 8.548], [3.31, 2.6, 7.739], [5.93, 10.417, 4.954], [3.066, 1.25, 0.384], [3.502, 9.106, 4.635], [0.5, 2.318, 6.583], [3.377, 4.342, 9.891], [4.725, 5.153, 7.618], [5.194, 7.899, 2.438], [7.249, 6.329, 0.436], [7.813, 6.922, 3.46], [2.25, 3.763, 1.552], [5.335, 7.398, 5.551], [1.118, 1.306, 2.773], [4.699, 2.86, 2.163], [6.581, 0.816, 1.672], [9.466, 5.27, 10.463], [8.488, 2.103, 10.621], [7.466, 4.447, 2.452], [10.285, 10.31, 0.041], [4.073, 0.336, 6.908], [9.079, 1.544, 2.902], [4.823, 5.42, 0.96], [3.443, 8.519, 7.646], [1.278, 10.637, 5.299], [10.183, 5.182, 7.629], [10.675, 8.661, 3.709], [6.847, 4.17, 9.226], [6.346, 9.206, 7.54], [2.243, 9.208, 2.197], [6.804, 2.12, 4.422], [7.795, 8.7, 10.52], [7.534, 5.418, 5.963], [0.834, 3.256, 9.314], [1.626, 0.423, 8.448], [3.238, 1.562, 4.801], [4.21, 0.213, 2.531], [8.63, 8.422, 6.116], [10.167, 7.747, 9.133], [4.812, 3.529, 5.274], [8.681, 0.267, 5.29], [8.278, 9.803, 2.312], [4.708, 10.038, 10.578], [2.218, 4.412, 6.392], [8.684, 2.836, 7.779], [2.464, 6.594, 5.062], [1.851, 8.952, 10.008], [10.343, 3.586, 1.748], [1.14, 3.681, 4.122], [4.996, 7.377, 9.732]], "Sn": [[6.345, 6.213, 2.198], [9.68, 7.087, 7.132], [5.216, 1.568, 5.7], [0.283, 9.612, 8.834], [8.366, 0.096, 0.492], [2.164, 1.164, 6.651], [6.091, 9.054, 9.496], [3.992, 7.231, 3.951], [4.735, 9.219, 6.302], [7.448, 0.367, 3.631], [7.1, 2.18, 9.037], [2.468, 10.617, 3.641], [0.261, 4.226, 5.946]], "W": [[4.812, 1.423, 1.149], [10.562, 2.557, 3.145], [2.956, 5.292, 1.052], [3.175, 4.399, 8.055], [8.824, 7.0, 10.355]], "Zn": [[1.855, 2.586, 10.673], [0.495, 5.152, 9.446], [8.368, 2.134, 5.965], [5.739, 5.588, 9.776], [10.348, 1.99, 8.401], [5.601, 5.239, 5.847], [8.526, 3.808, 0.851], [9.124, 8.147, 2.779], [8.507, 5.11, 4.212], [7.249, 7.405, 5.312], [5.959, 3.585, 3.461], [2.174, 7.415, 6.757], [4.074, 9.152, 1.503], [3.04, 10.548, 9.652], [2.988, 3.579, 4.636], [0.874, 7.13, 4.196], [0.747, 9.009, 1.06], [7.966, 10.226, 7.066], [3.062, 7.527, 9.353], [10.26, 9.706, 5.339], [8.049, 4.75, 7.808]]}}, "run_times": ["melt and quench on the learned potential PET-MAD-S 1.6, 6 runs (99 to 101 atoms): 9,598 to 15,880 s each on 4 vCPUs (AMD EPYC).", "r²SCAN response to a field in our DFT code, 4 runs (99 to 101 atoms): 27 to 35 s each on one H100."]}